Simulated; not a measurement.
{"formula": "Y6AgTe3Se2", "space_group": "C2/m", "property": "plasma frequency and Fermi velocity", "method": {"name": "r²SCAN+rVV10", "program": "The DFT code and BoltzTraP2 26.3.1", "known_error": "In our tests on 28 metals, its plasma frequencies missed the measured ones by 13% in the median and were mostly too high, most of all in the magnets Fe and FeSn, at 1.7 and 2.6 times the measured."}, "notes": ["BoltzTraP2 interpolated the bands from 1459 irreducible k-points. The sums over the Fermi surface are at 300 K, without spin–orbit coupling. The plasma frequency is Drude's, unscreened. All electrons are taken to have one mean free path λ, which isn't calculated. Correlations that make electrons heavier are left out."], "structure": {"cell": {"a": 7.303, "b": 12.639, "c": 7.384, "beta": 109.25}, "sites": [["Ag", "2a", 0, 0, 0], ["Y", "4i", 0.2541, 0, 0.7726], ["Y", "8j", 0.2394, 0.1649, 0.2255], ["Te", "2d", 0, 0.5, 0.5], ["Te", "4h", 0, 0.1698, 0.5], ["Se", "4g", 0, 0.3345, 0]], "relaxed_in": "r²SCAN+rVV10", "starting_structure": "a calculated one from the Alexandria database"}, "values": {"plasma_frequency_eV": 2.4, "rms_fermi_velocity_1e5_m_per_s": 3.78, "resistivity_times_mean_free_path_1e-16_ohm_m2": 34.8, "lowest_plasma_frequency_eV": 2.31, "highest_plasma_frequency_eV": 2.46, "resistivity_times_mean_free_path_along_best_axis_1e-16_ohm_m2": 33.0, "resistivity_times_mean_free_path_along_worst_axis_1e-16_ohm_m2": 36.5}, "ground_state": {"method": "r²SCAN+rVV10", "program": "dft", "energy_above_hull_meV_per_atom": 24, "magnetic_order": "none"}, "notes_on_the_results": {"notes": ["The plasma frequency is 2.46 eV at 13° from the normal to the ab plane, 2.42 at 13° from a and 2.31 along b, with a root mean square of 2.40. On their own k-mesh, these sums have 0.41 states per eV and atom at the Fermi level.", "The resistivity times λ is 33.0 × 10⁻¹⁶ Ω m² at 14° from the normal to the ab plane, 35.1 at 14° from a and 36.5 along b, with a harmonic mean of 34.8."]}, "run_times": {"this_property": ["r²SCAN+rVV10 single point with band energies, 7 runs (12 atoms, 160 k-points): from 19 s (bands at 77 k-points) to 72 s (bands at 1,459 k-points) on 16 vCPUs (AMD EPYC), summing to 4.2 min.", "BoltzTraP2, band interpolation and Boltzmann transport, 4 runs (12 atoms, 5 bands): from 3 s (77 irreducible k-points) to 12 s (1,459 irreducible k-points) on 4 vCPUs (Intel Xeon), summing to 21 s.", "Together these used 68 vCPU-minutes."]}}